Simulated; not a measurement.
{"formula": "Rb3Ca2PaSe6", "space_group": "C2/m", "property": "band gap", "method": {"name": "HSE06, without phonons or spin–orbit coupling, but for the values that name the coupling", "program": "dft", "known_error": "In our three tests on gaps that end in an empty f level, HSE06 without spin–orbit coupling lay 0 to 1.1 eV above the measured optical gap."}, "notes": ["The change that spin–orbit coupling makes to the gap is from HSE06 made self-consistent with it.", "Coordinates of k are in the reciprocal axes of the conventional cell.", "The remaining notes are on the crystal's structure and ground state.", "Few compounds of Pa have been made, so a missing competing phase is likelier than usual."], "values": {"band_gap_eV": 3.07, "gap_type": "direct", "valence_top_at": "zone-boundary point k = (0, 1, 0.5)", "conduction_bottom_at": "zone-boundary point k = (0, 1, 0.5)", "least_direct_gap_eV": 3.07, "band_gap_with_spin_orbit_eV": 2.9, "gap_type_with_spin_orbit": "indirect, but nearly direct", "least_direct_gap_with_spin_orbit_eV": 2.93}, "structure": {"cell": {"a": 7.386, "b": 12.78, "c": 8.236, "beta": 107.31}, "sites": [["Rb", "2a", 0, 0, 0], ["Rb", "4g", 0, 0.3268, 0], ["Ca", "4h", 0, 0.166, 0.5], ["Pa", "2d", 0, 0.5, 0.5], ["Se", "4i", 0.2529, 0, 0.7002], ["Se", "8j", 0.2233, 0.3425, 0.6975]], "relaxed_in": "r²SCAN+rVV10", "starting_structure": "a calculated one from the Alexandria database"}, "ground_state": {"method": "r²SCAN+rVV10", "program": "dft", "energy_above_hull_meV_per_atom": 0, "band_gap_eV": 2.06, "band_gap_with_spin_orbit_eV": 1.92, "magnetic_order": "none"}, "run_times": {"this_property": ["HSE06 single point with band energies, 2 runs (12 atoms): 78 s (18 k-points, bands at 2 k-points) and 2.1 min (3×3×3 k-mesh, bands at 6 k-points) on 16 vCPUs.", "HSE06+SOC single point with band energies (12 atoms, 18 k-points, bands at 2 k-points): 8.1 min on 32 vCPUs (Intel Xeon).", "Together these used 5.2 vCPU-hours."]}}